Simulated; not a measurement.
{"series": "an adatom's exchange into the top layer, as the dopant changes (crystal: Si; face: (001)-2×1; cover: none; strain: strained by −1.5% in its plane)", "what_changes": "the dopant", "about": "These values are gathered from the members' own records, and the series may have further members that aren't given here. A pair of members is compared in the methods that have both. The methods disagree on it if two put it in opposite orders, each by more than any stated margin, and it's otherwise too close to tell if one is within that margin. Signs are counted likewise. A percentage is null where the mean size is within the margin. Agreement between methods doesn't show that they're right.", "quantities": [{"quantity": "the barrier from the lowest earlier minimum on the surface to the saddle, in eV", "methods_and_checks": ["Plane-wave PAW DFT on slabs in the DFT code, with no zero-point terms. A learned potential proposed the structures, r²SCAN+rVV10 converged them, and any other method is a single point on those. This sort of step hasn't been checked against measurements. Where 17 of our saddles' energies from the gas were set against experiments, mostly for small molecules on silicon and metals, r²SCAN+rVV10 was off by 0.38 eV on average (70% of their mean size), and too low in 16. On the same structures the error was 0.30 eV (55%) in rev-vdW-DF2, 0.28 eV (51%) in RPBE. RPBE has no dispersion term, so can put a state that dispersion binds, as it does a large adsorbed molecule, far too high. The methods' agreement is therefore also counted without it."], "members": [{"member": "Al", "note": "Its value was withheld."}, {"member": "As", "note": "Its own record lists a doubt. ", "r²SCAN+rVV10": 1.1, "HSE06-D3(BJ)": 1.02, "rev-vdW-DF2": 0.88, "RPBE": 0.96}, {"member": "Bi", "note": "Its own record lists a doubt. ", "r²SCAN+rVV10": 1.38, "HSE06-D3(BJ)": 1.29, "rev-vdW-DF2": 1.15, "RPBE": 1.38}, {"member": "C", "note": "Its own record lists a doubt. ", "r²SCAN+rVV10": 1.08, "HSE06-D3(BJ)": 1.02, "rev-vdW-DF2": 0.94, "RPBE": 0.93}, {"member": "Ga", "note": "Its own record lists a doubt. In one of its states a bare dimer is flat, and the methods disagree on what that costs. ", "r²SCAN+rVV10": 1.31, "HSE06-D3(BJ)": 1.23, "rev-vdW-DF2": 1.2, "RPBE": 1.35}, {"member": "Ge", "note": "Its own record lists a doubt. In one of its states a bare dimer is flat, and the methods disagree on what that costs. ", "r²SCAN+rVV10": 1.3, "HSE06-D3(BJ)": 1.4, "rev-vdW-DF2": 1.21, "RPBE": 1.27}, {"member": "In", "note": "Its own record lists a doubt. ", "r²SCAN+rVV10": 1.76, "HSE06-D3(BJ)": 1.98, "rev-vdW-DF2": 1.68, "RPBE": 1.69}, {"member": "N", "note": "Its own record lists a doubt. ", "r²SCAN+rVV10": 1.03, "HSE06-D3(BJ)": 1.05, "rev-vdW-DF2": 0.82, "RPBE": 0.92}, {"member": "P", "note": "Its own record lists a doubt. ", "r²SCAN+rVV10": 1.13, "HSE06-D3(BJ)": 1.05, "rev-vdW-DF2": 0.89, "RPBE": 0.98}, {"member": "Pb", "note": "Its own record lists a doubt. ", "r²SCAN+rVV10": 1.35, "HSE06-D3(BJ)": 1.49, "rev-vdW-DF2": 1.32, "RPBE": 1.33}, {"member": "S", "note": "Its own record lists a doubt. In one of its states a bare dimer is flat, and the methods disagree on what that costs. ", "r²SCAN+rVV10": 1.59, "HSE06-D3(BJ)": 1.65, "rev-vdW-DF2": 1.66, "RPBE": 1.71}, {"member": "Sb", "note": "No path was found."}, {"member": "Sn", "note": "Its own record lists a doubt. In one of its states a bare dimer is flat, and the methods disagree on what that costs. ", "r²SCAN+rVV10": 1.31, "HSE06-D3(BJ)": 1.42, "rev-vdW-DF2": 1.23, "RPBE": 1.23}, {"member": "Te", "note": "Its own record lists a doubt. ", "r²SCAN+rVV10": 1.93, "HSE06-D3(BJ)": 1.99, "rev-vdW-DF2": 1.64, "RPBE": 1.73}], "agreement": {"margin": 0.03, "all methods but RPBE": {"on_each_member's_sign": {"agree": 12, "disagree": 0}, "on_each_pair's_order": {"agree": 50, "disagree": 5, "too_close_to_tell": 11}}, "all methods": {"on_each_member's_sign": {"agree": 12, "disagree": 0}, "on_each_pair's_order": {"agree": 49, "disagree": 8, "too_close_to_tell": 9}}, "HSE06-D3(BJ) against r²SCAN+rVV10": {"on_each_member's_sign": {"agree": 12, "disagree": 0}, "on_each_pair's_order": {"agree": 53, "disagree": 2, "too_close_to_tell": 11}, "mean_difference": 0.0267, "mean_absolute_difference_as_percent_of_the_mean_size": 6.8, "mean_absolute_difference_in_changes_between_members_as_percent_of_their_mean_size": 38.5}, "rev-vdW-DF2 against r²SCAN+rVV10": {"on_each_member's_sign": {"agree": 12, "disagree": 0}, "on_each_pair's_order": {"agree": 53, "disagree": 5, "too_close_to_tell": 8}, "mean_difference": -0.138, "mean_absolute_difference_as_percent_of_the_mean_size": 11.0, "mean_absolute_difference_in_changes_between_members_as_percent_of_their_mean_size": 38.3}, "RPBE against r²SCAN+rVV10": {"on_each_member's_sign": {"agree": 12, "disagree": 0}, "on_each_pair's_order": {"agree": 55, "disagree": 0, "too_close_to_tell": 11}, "mean_difference": -0.0658, "mean_absolute_difference_as_percent_of_the_mean_size": 6.8, "mean_absolute_difference_in_changes_between_members_as_percent_of_their_mean_size": 34.2}}}, {"quantity": "the largest rise on the whole way from the reactants to the products, any desorption included, in eV", "methods_and_checks": ["Plane-wave PAW DFT on slabs in the DFT code, with no zero-point terms. A learned potential proposed the structures, r²SCAN+rVV10 converged them, and any other method is a single point on those. This sort of step hasn't been checked against measurements. Where 17 of our saddles' energies from the gas were set against experiments, mostly for small molecules on silicon and metals, r²SCAN+rVV10 was off by 0.38 eV on average (70% of their mean size), and too low in 16. On the same structures the error was 0.30 eV (55%) in rev-vdW-DF2, 0.28 eV (51%) in RPBE. RPBE has no dispersion term, so can put a state that dispersion binds, as it does a large adsorbed molecule, far too high. The methods' agreement is therefore also counted without it."], "members": [{"member": "Al", "note": "Its value was withheld."}, {"member": "As", "note": "Its own record lists a doubt. ", "r²SCAN+rVV10": 1.1, "HSE06-D3(BJ)": 1.02, "rev-vdW-DF2": 0.88, "RPBE": 0.96}, {"member": "Bi", "note": "Its own record lists a doubt. ", "r²SCAN+rVV10": 1.38, "HSE06-D3(BJ)": 1.29, "rev-vdW-DF2": 1.15, "RPBE": 1.38}, {"member": "C", "note": "Its own record lists a doubt. ", "r²SCAN+rVV10": 1.08, "HSE06-D3(BJ)": 1.02, "rev-vdW-DF2": 0.94, "RPBE": 0.93}, {"member": "Ga", "note": "Its own record lists a doubt. In one of its states a bare dimer is flat, and the methods disagree on what that costs. ", "r²SCAN+rVV10": 1.31, "HSE06-D3(BJ)": 1.23, "rev-vdW-DF2": 1.2, "RPBE": 1.35}, {"member": "Ge", "note": "Its own record lists a doubt. In one of its states a bare dimer is flat, and the methods disagree on what that costs. ", "r²SCAN+rVV10": 1.3, "HSE06-D3(BJ)": 1.4, "rev-vdW-DF2": 1.21, "RPBE": 1.27}, {"member": "In", "note": "Its own record lists a doubt. ", "r²SCAN+rVV10": 1.76, "HSE06-D3(BJ)": 1.98, "rev-vdW-DF2": 1.68, "RPBE": 1.69}, {"member": "N", "note": "Its own record lists a doubt. ", "r²SCAN+rVV10": 1.03, "HSE06-D3(BJ)": 1.05, "rev-vdW-DF2": 0.82, "RPBE": 0.92}, {"member": "P", "note": "Its own record lists a doubt. ", "r²SCAN+rVV10": 1.13, "HSE06-D3(BJ)": 1.05, "rev-vdW-DF2": 0.89, "RPBE": 0.98}, {"member": "Pb", "note": "Its own record lists a doubt. ", "r²SCAN+rVV10": 1.35, "HSE06-D3(BJ)": 1.49, "rev-vdW-DF2": 1.32, "RPBE": 1.33}, {"member": "S", "note": "Its own record lists a doubt. In one of its states a bare dimer is flat, and the methods disagree on what that costs. ", "r²SCAN+rVV10": 1.59, "HSE06-D3(BJ)": 1.65, "rev-vdW-DF2": 1.66, "RPBE": 1.71}, {"member": "Sb", "note": "No path was found."}, {"member": "Sn", "note": "Its own record lists a doubt. In one of its states a bare dimer is flat, and the methods disagree on what that costs. ", "r²SCAN+rVV10": 1.31, "HSE06-D3(BJ)": 1.42, "rev-vdW-DF2": 1.23, "RPBE": 1.23}, {"member": "Te", "note": "Its own record lists a doubt. ", "r²SCAN+rVV10": 1.93, "HSE06-D3(BJ)": 1.99, "rev-vdW-DF2": 1.64, "RPBE": 1.73}], "agreement": {"margin": 0.03, "all methods but RPBE": {"on_each_member's_sign": {"agree": 12, "disagree": 0}, "on_each_pair's_order": {"agree": 50, "disagree": 5, "too_close_to_tell": 11}}, "all methods": {"on_each_member's_sign": {"agree": 12, "disagree": 0}, "on_each_pair's_order": {"agree": 49, "disagree": 8, "too_close_to_tell": 9}}, "HSE06-D3(BJ) against r²SCAN+rVV10": {"on_each_member's_sign": {"agree": 12, "disagree": 0}, "on_each_pair's_order": {"agree": 53, "disagree": 2, "too_close_to_tell": 11}, "mean_difference": 0.0267, "mean_absolute_difference_as_percent_of_the_mean_size": 6.8, "mean_absolute_difference_in_changes_between_members_as_percent_of_their_mean_size": 38.5}, "rev-vdW-DF2 against r²SCAN+rVV10": {"on_each_member's_sign": {"agree": 12, "disagree": 0}, "on_each_pair's_order": {"agree": 53, "disagree": 5, "too_close_to_tell": 8}, "mean_difference": -0.138, "mean_absolute_difference_as_percent_of_the_mean_size": 11.0, "mean_absolute_difference_in_changes_between_members_as_percent_of_their_mean_size": 38.3}, "RPBE against r²SCAN+rVV10": {"on_each_member's_sign": {"agree": 12, "disagree": 0}, "on_each_pair's_order": {"agree": 55, "disagree": 0, "too_close_to_tell": 11}, "mean_difference": -0.0658, "mean_absolute_difference_as_percent_of_the_mean_size": 6.8, "mean_absolute_difference_in_changes_between_members_as_percent_of_their_mean_size": 34.2}}}, {"quantity": "the reaction energy, in eV"}]}